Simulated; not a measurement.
{"formula": "PdBrCl3", "space_group": "P1", "property": "one free layer's structure and bands, and the energy to peel it off the crystal", "method": {"name": "r²SCAN+rVV10, with HSE06 for the gap that is marked so", "program": "dft", "known_error": "In our tests its exfoliation energies lay within the wide scatter of measurements for three crystals and 35% under the one measurement for a fourth, the gaps of 11 monolayers were on average a fifth narrower than tunnelling spectra give on a substrate (which itself narrows them), and the ionisation energies of three dichalcogenides were within 0.15 eV of the usual values on a substrate, so that with the narrow gaps their affinities came out 0.4 to 0.6 eV too large, while wide-gap BN's ionisation energy was 1.5 eV too small. Those tests were all without HSE06."}, "notes": ["X lies along the layer's a, and Y along its b.", "The layer is polar, so its ionisation energies and affinities are for its lower face and then its upper one, by the heights in its structure.", "The layer's values leave out spin–orbit coupling.", "The shortest contact between the crystal's layers is Br–Cl.", "The layer was relaxed with about 14 Å of vacuum between its images, keeping its symmetry, and wasn't tested for distortions or unstable vibrations. Its cell is converged to about 0.3% by its stress, with any steps made between relaxations in fixed cells.", "The space group and the ground state are the bulk crystal's, as are the sizes of the errors in the later notes, though their warnings about the method hold for the layer too."], "caution": "Some of these results are doubtful; see the notes after them.", "values": {"exfoliation_energy_meV_per_Å2": 14.6, "exfoliation_energy_meV_per_atom": 76, "layer_band_gap_eV": 0.82, "layer_gap_is_direct": null, "layer_least_direct_gap_eV": 0.83, "layer_least_direct_gap_at": "X", "layer_band_gap_hse06_eV": 1.72, "layer_ionisation_energy_eV": [7.0, 6.88], "layer_electron_affinity_eV": [6.18, 6.07], "layer_step_in_vacuum_level_eV": 0.11, "layer_magnetic_order": "none", "layer_thickness_between_outermost_nuclei_Å": 3.48, "layer_strain_when_freed_percent": {"least": -1.2, "greatest": 1.0}, "layer_spacing_in_the_crystal_Å": 4.78, "shortest_contact_between_layers_Å": 3.24}, "structure": {"free_layer": {"layer_group_in_its_standard_setting": "p1", "cell": {"a": 6.265, "b": 8.319, "gamma": 90.05}, "columns": ["element", "x", "y", "height_Å"], "atoms": [["Pd", 0.466, 0.8017, -0.66], ["Pd", 0.9959, 0.9998, -0.094], ["Br", 0.3977, 0.3642, 0.855], ["Br", 0.1974, 0.131, 1.739], ["Cl", 0.7792, 0.8719, -1.739], ["Cl", 0.2865, 0.0177, -1.602], ["Cl", 0.8759, 0.2437, -0.788], ["Cl", 0.6365, 0.5803, 0.172], ["Cl", 0.1509, 0.7435, 0.44], ["Cl", 0.734, 0.9771, 1.486]], "relaxed_in": "r²SCAN+rVV10"}, "bulk_crystal": {"cell": {"a": 5.771, "b": 6.297, "c": 7.175, "alpha": 82.17, "beta": 78.81, "gamma": 78.49}, "sites": [["Pd", "1a", 0, 0, 0], ["Pd", "1a", 0.0986, 0.4902, 0.7538], ["Br", "1a", 0.1283, 0.1434, 0.264], ["Br", "1a", 0.7614, 0.3625, 0.423], ["Cl", "1a", 0.2396, 0.6789, 0.0825], ["Cl", "1a", 0.3068, 0.136, 0.7634], ["Cl", "1a", 0.4195, 0.6277, 0.5751], ["Cl", "1a", 0.6827, 0.8995, 0.2102], ["Cl", "1a", 0.7688, 0.3457, 0.9239], ["Cl", "1a", 0.884, 0.8418, 0.7564]], "relaxed_in": "r²SCAN+rVV10", "starting_structure": "a calculated one from the Alexandria database"}}, "ground_state": {"method": "r²SCAN+rVV10", "program": "dft", "energy_above_hull_meV_per_atom": 47, "magnetic_order": "none"}, "notes_on_the_results": {"notes": ["The layer's gap comes out indirect, with its valence top at Y and its conduction bottom at X, but by under 0.1 eV, too little for the method to settle.", "In HSE06, by the DFT code, at the same positions and without spin–orbit coupling or a dipole correction, the layer's gap is 1.72 eV, direct or nearly so. The crystal's gap in HSE06 is 1.50 eV.", "The remaining notes are on the crystal's structure and ground state.", "In our tests on compounds of Rh, Ir, Pd, Pt or Au with oxygen or a halogen, so narrow a gap in r²SCAN+rVV10 was typically 45 to 65% narrower than HSE06's, which may itself be too wide."]}, "run_times": {"this_property": ["r²SCAN+rVV10 single point, 6 runs (10 atoms, 160 k-points): 12 to 18 s each on 16 vCPUs (Intel Xeon), summing to 94 s.", "r²SCAN+rVV10 single point, 2 runs (10 atoms, 20 k-points, cell with vacuum): 31 to 53 s each on 4 vCPUs (Intel Xeon).", "r²SCAN+rVV10 relaxation in a fixed cell, 5 runs (10 atoms, 20 k-points, cell with vacuum): from 9 s (7 steps) to 35 s (6 steps) on 16 vCPUs, summing to 1.9 min.", "r²SCAN+rVV10 single point with band energies, 3 runs (10 atoms, 20 k-points, cell with vacuum): from 38 s (bands at 82 k-points) to 62 s (bands at 75 k-points) on 16 vCPUs (Intel Xeon), summing to 2.7 min.", "HSE06 single point with band energies (10 atoms, 9 k-points, bands at 5 k-points, cell with vacuum): 39 s on 32 vCPUs (Intel Xeon).", "HSE06 single point with band energies (10 atoms, 75 k-points, bands at 5 k-points): 65 s on 16 vCPUs (Intel Xeon).", "Together these used 2.4 vCPU-hours."]}}